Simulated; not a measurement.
{"formula": "V5MoAl2", "space_group": "P-4m2", "property": "optical response and colour of a metal", "method": {"name": "r²SCAN", "program": "dft", "known_error": "In our tests on 21 metals, its reflectance near 633 nm missed the measured one by 4 percentage points in the median, but by 19 to 28 in copper, TiN and AuAl₂, and in an earlier test by 38 in VN."}, "notes": ["The spectrum is that of independent particles, without local fields or spin–orbit coupling. The free electrons' damping isn't calculated, but taken as 0.1 eV. The transitions between bands are smeared by 0.1 eV, and their lifetimes, which would smooth peaks and dips, are left out.", "A reflectance is a flat surface's at normal incidence, and the colour is that of its mirror reflection in daylight. They and ε are means over polarisations. The film is free-standing and has that mean ε, and the sunlight is AM1.5G. The sphere is far smaller than the wavelength, and a value for a range is a mean over photon energy.", "These are the figures of the magnetic order that is given, and can change much with that order. The plasma energy and colour can be far off if the moments are false.", "The lowest plasmon is taken as the first energy at which ε₁ rises through zero with an ε₂ under 2, or under 5 if that zero is sharp. The strongest peak of energy loss can lie far higher. Over 8 eV ε₁ often grazes zero, so the plasmon can be many eV wide, and another zero could have counted. Its energy hasn't been tested against measurement.", "The remaining notes are on the crystal's structure and ground state.", "r²SCAN can give a metal moments that are too large, or that the real one lacks, and can choose the wrong order."], "caution": "The crystal's structure or ground state is in some doubt; see the notes after the results.", "structure": {"cell": {"a": 4.817, "c": 4.808}, "sites": [["V", "1a", 0, 0, 0], ["V", "4k", 0.2535, 0.5, 0.2538], ["Mo", "1d", 0, 0, 0.5], ["Al", "2g", 0, 0.5, 0.7535]], "relaxed_in": "r²SCAN", "starting_structure": "a calculated one from the Open Quantum Materials Database"}, "values": {"unscreened_plasma_energy_of_free_electrons_eV": 2.88, "least_unscreened_plasma_energy_over_polarisations_eV": 2.66, "polarisation_of_plasmon_and_onset": "across c", "lowest_plasmon_eV": 19.26, "interband_onset_eV": null, "reflectance_percent": {"450 nm": 57, "550 nm": 60, "633 nm": 62, "650 nm": 62}, "permittivity_at_633_nm": {"ε1": -2.6, "ε2": 31}, "interband_ε2": {"0.5 eV": 100, "0.75 eV": 57, "1 eV": 48, "1.25 eV": 39, "1.5 eV": 38, "2 eV": 30, "3 eV": 22, "5 eV": 9.9}, "plasmonic_quality_−ε1/ε2_at_633_nm": 0.08, "colour_CIELAB": {"L*": 82, "a*": 1, "b*": 2, "C*": 3}, "sunlight_absorbed_by_an_opaque_piece_percent": 37, "daylight_through_a_10_nm_film_percent": 16, "width_of_hyperbolic_range_eV": 0.0, "absorption_of_a_small_sphere_in_water_um2_per_um3": {"400 to 700 nm": 11, "700 to 1350 nm": 3.6}, "mean_interband_ε2_from_800_to_2500_nm": 51}, "ground_state": {"method": "r²SCAN", "program": "dft", "energy_above_hull_meV_per_atom": 75, "magnetic_order": "ferromagnetic", "kind_of_order_is_decided_in_this_method": false}, "notes_on_the_results": {"notes": ["The free electrons' plasma energy is 2.88 eV (3.0 across c and 2.7 along c). The plasmon is given for light polarised across c, where the crystal conducts best. That polarisation's ε₁ first rises through zero at 1.34 eV, but with an ε₂ of 35 that is too damped to count as a plasmon. The lowest zero that is sharp, or has little loss, is the plasmon at 19.26 eV.", "For light polarised across c, the ε₂ of the transitions between bands is already over 1 at 0.3 eV, the lowest energy that is looked at, so no onset is given. A clear window, in which it stays under 1 just above the plasmon, is looked for only where the plasmon lies under 5 eV.", "At 633 nm, depending on the polarisation, it reflects 61% across c and 64% along c, a contrast of 3 points.", "The absorption of a small sphere of it in water has no strong, clear peak between 0.5 and 5 eV, but rises to 51 μm² per μm³ by 5 eV. The sphere's plasmon needs ε₁ near −3.5 and a small ε₂.", "From 0.81 eV to 1.33 eV, ε₁ is negative for one polarisation and positive for another, and that is the widest of several such stretches. But to count as hyperbolic it has to be larger in size than ε₂ in both, and no such range is 0.05 eV wide. Within that stretch it comes nearest at 1.12 eV, where ε is −6.8 + 45i across c and 13 + 44i along c.", "The remaining notes are on the crystal's structure and ground state.", "The magnetic order is undecided, since the lowest states are too close to rank with confidence."]}, "run_times": {"this_property": ["r²SCAN single point with independent-particle optics (8 atoms, 768 k-points, 384-point k-mesh for the optics, 111 bands, k·p interpolation between the k-points, spin-polarised): 2.4 min on 4 vCPUs (AMD EPYC)."]}}